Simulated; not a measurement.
{"formula": "C12H14N2O3", "space_group": "P-1", "property": "orbital make-up of the electronic states", "method": {"name": "r²SCAN+rVV10, with Löwdin's projections of the states", "program": "our DFT code", "known_error": "In our tests on 61 crystals, our DFT code and VASP agreed within 0.05 eV on a centre and 1 point on a share nine times in ten, but another choice of orbitals often changes a share by 10 to 60% of itself, and typically moves a centre by 0.1 eV, or by 0.3 for an early metal's d and 0.7 for a metal's p."}, "notes": ["Our DFT code projects the states on free atoms' orbitals, made orthogonal by Löwdin's method, and our own script averages over energy, so counts and shares are approximate.", "A shell's centre is the mean energy of the middle 80% of its filled states, over all its element's atoms, and its marks are the means around their 10% and 90% points. Its count includes its share of the bonds, so a formally empty shell has one too.", "What a shell has below the lowest energy that is counted, as in the 2s bands of N, O and F, is left out, so its count can be short.", "Energies are from the valence-band top, and states are counted down to −12 eV. A shell may have gaps between its marks, so its centre is a mean and needn't be a level. Weight in a distant band can pull a mark far out, and the centre too.", "The shares of the highest filled and the lowest empty state are means over any states that are degenerate with them. Those within 0.3 eV can differ, since a flatter band nearby can outweigh that state.", "The rest of the states lies in shells that aren't named, such as most elements' outer s, or in no orbital, as between the atoms.", "The remaining notes are on the crystal's structure and ground state.", "In a crystal of molecules, the gap in r²SCAN+rVV10 was typically 35 to 45% narrower than by G₀W₀ in our tests."], "caution": "The crystal's structure or ground state is in some doubt; see the notes after the results.", "structure": {"cell": {"a": 5.312, "b": 10.093, "c": 10.085, "alpha": 81.42, "beta": 78.33, "gamma": 84.87}, "sites": [["C", "2i", 0.0228, 0.4035, 0.2657], ["C", "2i", 0.0406, 0.6476, 0.2324], ["C", "2i", 0.1301, 0.3462, 0.8601], ["C", "2i", 0.1201, 0.5173, 0.2937], ["C", "2i", 0.0982, 0.8885, 0.1706], ["C", "2i", 0.125, 0.7817, 0.4021], ["C", "2i", 0.153, 0.5852, 0.82], ["C", "2i", 0.2288, 0.4596, 0.884], ["C", "2i", 0.3081, 0.0038, 0.3216], ["C", "2i", 0.3064, 0.981, 0.1761], ["C", "2i", 0.337, 0.8694, 0.4103], ["C", "2i", 0.33, 0.4943, 0.3716], ["H", "2i", 0.0635, 0.1692, 0.5588], ["H", "2i", 0.0927, 0.0615, 0.7983], ["H", "2i", 0.0937, 0.3059, 0.3084], ["H", "2i", 0.137, 0.685, 0.465], ["H", "2i", 0.1174, 0.8665, 0.0662], ["H", "2i", 0.1254, 0.0563, 0.3623], ["H", "2i", 0.1953, 0.2501, 0.9088], ["H", "2i", 0.2748, 0.0763, 0.1128], ["H", "2i", 0.3253, 0.8816, 0.5174], ["H", "2i", 0.3655, 0.4514, 0.9514], ["H", "2i", 0.4505, 0.579, 0.366], ["H", "2i", 0.4623, 0.0683, 0.322], ["H", "2i", 0.5245, 0.8181, 0.3765], ["H", "2i", 0.4941, 0.9365, 0.1309], ["O", "2i", 0.1681, 0.8141, 0.7973], ["O", "2i", 0.3796, 0.386, 0.4359], ["O", "2i", 0.4226, 0.6916, 0.9159], ["N", "2i", 0.1258, 0.7618, 0.2604], ["N", "2i", 0.2542, 0.7037, 0.8456]], "relaxed_in": "r²SCAN+rVV10", "starting_structure": "a measured one from the Crystallography Open Database"}, "values": {"filled_shells": {"C 2p": {"electrons_per_atom": 2.8, "centre_eV": -5.13, "lower_mark_eV": -9.3, "upper_mark_eV": -2.0}, "H 1s": {"electrons_per_atom": 0.7, "centre_eV": -5.4, "lower_mark_eV": -9.9, "upper_mark_eV": -2.3}, "O 2p": {"electrons_per_atom": 4.4, "centre_eV": -3.79, "lower_mark_eV": -8.4, "upper_mark_eV": -1.2}, "N 2p": {"electrons_per_atom": 2.6, "centre_eV": -6.24, "lower_mark_eV": -9.4, "upper_mark_eV": -0.4}}, "shares_within_0.3_eV_of_the_valence_band_top_percent": {"C 2p": 39, "N 2p": 38, "O 2p": 12, "H 1s": 8, "the rest": 3}, "shares_within_0.3_eV_of_the_conduction_band_bottom_percent": {"O 2p": 38, "C 2p": 29, "N 2p": 28, "H 1s": 1, "the rest": 3}, "shares_of_the_highest_filled_state_percent": {"N 2p": 41, "C 2p": 40, "H 1s": 9, "O 2p": 8, "the rest": 2}, "shares_of_the_lowest_empty_state_percent": {"O 2p": 37, "C 2p": 29, "N 2p": 29, "H 1s": 2, "the rest": 4}}, "ground_state": {"method": "r²SCAN+rVV10", "program": "our DFT code", "energy_above_hull_meV_per_atom": 289, "magnetic_order": "none"}, "notes_on_the_results": {"notes": ["The remaining notes are on the crystal's structure and ground state.", "Its volume ends 9% smaller and its cell's a ends 7% shorter than in the measured structure from which it began. The calculation leaves out thermal and zero-point expansion."]}, "run_times": {"this_property": ["Our DFT code, r²SCAN+rVV10 single point with density of states (62 atoms, 45 k-points, 396-point k-mesh for the density of states): 1.8 min on 16 vCPUs (AMD EPYC)."]}}